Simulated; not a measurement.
{"material": "amorphous SiO₂/largely crystalline HfO₂ with an oxide layer of 75% Rb and 25% Y", "family": "dipole layers between amorphous silica and largely crystalline hafnia", "design": {"dopant": "Rb", "codopant": "Y", "share": 25}, "added_cations_1e14_per_cm2": {"Rb": 5.44, "Y": 1.81}, "method": "Learned potentials made this structure. NEP89 quenched the two films, and PET-MAD relaxed them, and then, with every mass set to 25 u, melted the middle of the stack at 5000 K, held it at 3200 K for 4.5 ps, cooled it to 1400 K in 9 ps and then to 100 K, and relaxed it. r²SCAN at 500 eV (PAW, Γ point, dipole correction) then relaxed it for up to 12 steps, towards 0.12 eV/Å. Atoms tagged 0 stayed where the potentials put them, and those tagged 2 moved as one body. The undoped stacks' and crystalline oxides' values were calculated beforehand in the DFT code, with the same PAW files. A threshold shift is the vacuum step of a blank, which is the same stack with a layer of HfO₂, less this stack's.", "check_against_measurements": "This method missed its check: for six elements, differences between mean shifts were 0.32 V off, where 0.25 was allowed and predicting no change gives 0.44. That supports a large change's direction, and not its size. The other quantities are unchecked. No measured shift was compared for Rb. Measured with Y alone, in other stacks: −0.14 V for 0.1 nm of its oxide, and −0.22 V for 0.7 nm (Zheng et al., IEEE Transactions on Electron Devices, 2022).", "limits": "There is no silicon channel, gate metal or fixed charge, and the layer was put at the interface by hand. The potentials have no explicit long-range electrostatics. PET-MAD's energies favour large dipoles more than r²SCAN's do, so it probably exaggerates differences between layers. The slab's free faces can set its gap. The melt's height is fixed by an assumed volume for each oxide, which the added thickness mostly repeats.", "note": "This is one small glass. Its step scatters from glass to glass by 0.6 to 1.2 V, depending on the layer, so only the mean of many is a prediction. A state's shares are as the DFT code divides it among the atoms, and another division would give other shares.", "zero_of_the_shifts": "The blank only adds HfO₂ to HfO₂, which should shift nothing, yet its vacuum step lies 0.26 ± 0.05 V from that of the stack with no layer, for an unknown cause. So the zero of these shifts is unsure by about that much, and those from the blank were mostly more negative than the measured ones.", "threshold_shift_of_all_cells_V": {"mean": -1.668, "standard_error": 0.107, "cells": 122, "mean_from_the_stack_with_no_layer": -1.406}, "r2SCAN": {"vacuum_step_hafnia_less_silica_eV": 2.113, "slab_gap_eV": 2.234, "highest_filled_state_shares": {"Si": 0.0, "O": 0.95, "Hf": 0.05, "Rb": 0.0, "Y": 0.0}, "lowest_empty_state_shares": {"Si": 0.21, "O": 0.72, "Hf": 0.0, "Rb": 0.06, "Y": 0.0}, "threshold_shift_V": -3.807, "largest_force_left_eV_per_angstrom": 0.378, "dopants": {"Rb": {"effective_coordination_number": 4.93, "oxygen_bond_angstrom": 2.864, "share_of_its_oxygens_on_Si": 0.58, "share_of_its_oxygens_on_Hf": 0.5}, "Y": {"effective_coordination_number": 4.59, "oxygen_bond_angstrom": 2.192, "share_of_its_oxygens_on_Si": 0.33, "share_of_its_oxygens_on_Hf": 0.67}}, "Si_O_Si_bridges": 45, "oxygens_on_one_Si": 6, "O_O_bonds": 0}, "structure_from_the_learned_potentials": {"cell_angstrom": [10.5, 10.5, 29.0], "elements": "Si O O O O O Si O O O O O Si Si O Si O O O Si O O O Si O Si Si Si O O Si Si O Si Si Si O O O Si Si O Si O O Si O O O O O Si O Si O O O O Si O Si O Si O O O O O O O O O O O O O O O Hf Hf O O O O O Hf Hf Hf Hf O O O O O O O Hf O Hf Hf O Hf O Hf Hf O O O O O Hf O O O O O O Hf O O O Hf O O Hf Hf O Hf O O Hf O Hf Hf O Hf O O O O O O Hf Hf Rb Rb Rb O O O Rb Rb Y O O Y O Rb", "tags": "11011111001111111000010010000111011000100000100000101010101000101110011111122212122121211121221121222221222111211212211212111112221221221112221111111111111111", "positions_angstrom": [[9.692, 1.348, 11.638], [2.99, 5.885, 16.295], [5.498, 1.942, 7.638], [5.139, 8.086, 11.901], [3.83, 3.848, 10.875], [3.562, 7.773, 9.838], [2.45, 6.769, 9.244], [1.454, 2.706, 14.734], [8.62, 5.064, 6.539], [3.021, 6.167, 7.845], [2.881, 1.933, 12.38], [6.958, 3.874, 10.552], [4.626, 7.059, 13.126], [6.934, 2.996, 11.917], [3.724, 5.984, 12.34], [7.415, 5.72, 13.241], [5.64, 6.154, 10.12], [2.45, 4.68, 5.636], [6.457, 4.384, 7.868], [3.416, 8.642, 6.1], [3.221, 0.674, 7.278], [8.127, 5.848, 9.15], [1.993, 8.897, 6.896], [6.089, 3.212, 6.816], [2.859, 8.687, 16.469], [8.752, 9.887, 7.161], [2.376, 6.126, 6.33], [6.188, 8.374, 7.651], [5.011, 3.895, 5.813], [3.902, 1.541, 9.791], [2.847, 4.914, 11.548], [4.02, 2.286, 11.263], [9.232, 0.253, 5.861], [7.092, 5.457, 10.352], [2.602, 7.321, 15.634], [0.744, 7.982, 7.422], [3.233, 3.182, 7.631], [9.786, 8.64, 7.333], [1.054, 7.589, 8.975], [7.53, 5.58, 7.655], [8.826, 3.444, 6.44], [0.48, 1.343, 7.479], [0.002, 1.269, 5.919], [3.533, 9.895, 5.069], [2.04, 5.686, 10.365], [3.462, 3.5, 6.032], [7.404, 2.807, 5.968], [4.726, 8.61, 7.033], [8.807, 0.345, 8.48], [3.287, 2.171, 5.125], [7.047, 4.086, 13.153], [3.953, 1.818, 8.18], [0.193, 2.238, 12.535], [2.821, 0.724, 5.672], [1.775, 4.288, 12.562], [9.991, 2.781, 5.512], [5.989, 6.403, 13.721], [9.069, 2.975, 7.982], [5.099, 7.675, 10.32], [6.768, 6.92, 7.232], [9.789, 1.638, 8.539], [0.836, 6.633, 6.492], [1.592, 2.738, 13.159], [7.237, 9.408, 6.987], [8.641, 6.262, 14.045], [10.141, 1.773, 10.091], [8.164, 1.975, 11.946], [3.229, 7.18, 5.419], [1.272, 0.677, 5.158], [7.725, 6.155, 11.668], [5.522, 2.145, 11.925], [6.048, 8.552, 9.292], [1.439, 1.904, 20.116], [9.37, 5.423, 20.253], [9.354, 1.82, 20.254], [10.439, 5.377, 23.882], [2.382, 5.382, 23.921], [7.95, 3.634, 22.113], [2.873, 1.88, 18.674], [1.234, 0.127, 23.502], [1.676, 7.164, 18.293], [10.476, 3.626, 21.924], [2.383, 8.876, 23.921], [6.934, 0.135, 18.097], [5.183, 5.388, 23.863], [0.254, 0.132, 19.827], [3.814, 8.881, 22.386], [0.334, 3.612, 19.876], [2.904, 5.477, 18.443], [4.105, 8.923, 20.236], [5.185, 1.888, 23.864], [1.387, 8.906, 20.048], [10.476, 7.128, 21.925], [5.225, 7.133, 21.904], [8.887, 1.997, 16.463], [4.122, 3.608, 18.246], [9.067, 5.384, 22.409], [6.636, 8.883, 19.897], [9.066, 1.884, 22.408], [1.234, 7.129, 23.503], [7.952, 7.136, 22.113], [6.475, 0.136, 23.496], [5.184, 8.886, 23.86], [2.841, 8.91, 18.569], [1.235, 3.628, 23.503], [2.696, 0.128, 22.103], [5.224, 3.632, 21.908], [4.167, 0.208, 18.254], [6.986, 7.042, 18.169], [8.423, 8.816, 16.36], [6.476, 3.635, 23.496], [6.639, 5.348, 20.035], [9.466, 0.083, 18.323], [7.624, 5.386, 23.926], [4.098, 1.902, 20.269], [2.698, 3.632, 22.106], [10.439, 8.885, 23.88], [8.176, 8.915, 18.429], [6.953, 3.65, 18.169], [2.386, 1.878, 23.921], [6.619, 1.874, 19.936], [6.476, 7.136, 23.493], [9.518, 7.17, 18.247], [4.212, 7.159, 18.331], [5.58, 7.11, 19.777], [8.158, 5.34, 18.545], [1.42, 5.324, 19.914], [3.815, 1.881, 22.389], [7.626, 1.888, 23.931], [7.948, 0.138, 22.114], [5.543, 3.628, 19.75], [7.624, 8.887, 23.927], [3.814, 5.383, 22.388], [5.555, 0.131, 19.734], [2.695, 7.131, 22.101], [9.066, 8.887, 22.407], [9.356, 8.851, 20.246], [1.575, 3.481, 18.009], [4.09, 5.373, 20.197], [5.223, 0.134, 21.907], [10.444, 1.878, 23.877], [10.474, 0.125, 21.922], [0.284, 7.143, 19.814], [8.175, 1.821, 18.417], [5.478, 4.319, 15.941], [5.573, 8.843, 16.234], [8.776, 8.606, 10.321], [8.941, 5.144, 16.569], [3.727, 7.628, 14.311], [1.081, 7.343, 15.05], [7.958, 0.404, 14.562], [0.718, 10.412, 15.738], [10.36, 3.48, 16.418], [1.683, 0.209, 18.251], [9.485, 3.576, 18.459], [9.554, 7.084, 15.968], [9.672, 10.329, 12.023], [0.373, 7.013, 12.5]]}, "structure_after_r2SCAN": {"cell_angstrom": [10.5, 10.5, 29.0], "elements": "Si O O O O O Si O O O O O Si Si O Si O O O Si O O O Si O Si Si Si O O Si Si O Si Si Si O O O Si Si O Si O O Si O O O O O Si O Si O O O O Si O Si O Si O O O O O O O O O O O O O O O Hf Hf O O O O O Hf Hf Hf Hf O O O O O O O Hf O Hf Hf O Hf O Hf Hf O O O O O Hf O O O O O O Hf O O O Hf O O Hf Hf O Hf O O Hf O Hf Hf O Hf O O O O O O Hf Hf Rb Rb Rb O O O Rb Rb Y O O Y O Rb", "tags": "11011111001111111000010010000111011000100000100000101010101000101110011111122212122121211121221121222221222111211212211212111112221221221112221111111111111111", "positions_angstrom": [[9.908, 1.398, 11.621], [3.809, 5.924, 16.258], [5.498, 1.942, 7.638], [5.372, 8.08, 11.854], [3.981, 3.876, 10.898], [3.655, 7.708, 9.855], [2.482, 6.748, 9.27], [1.852, 2.495, 14.663], [8.62, 5.064, 6.539], [3.021, 6.167, 7.845], [2.989, 1.845, 12.256], [7.15, 3.805, 10.533], [4.872, 7.026, 13.067], [7.127, 2.896, 11.887], [3.832, 6.106, 12.247], [7.653, 5.603, 13.234], [5.805, 6.106, 10.139], [2.45, 4.68, 5.636], [6.457, 4.384, 7.868], [3.416, 8.642, 6.1], [3.221, 0.674, 7.278], [8.204, 5.824, 9.109], [1.993, 8.897, 6.896], [6.089, 3.212, 6.816], [3.711, 8.705, 16.505], [8.752, 9.887, 7.161], [2.376, 6.126, 6.33], [6.188, 8.374, 7.651], [5.011, 3.895, 5.813], [3.963, 1.546, 9.771], [2.972, 4.946, 11.567], [4.163, 2.304, 11.231], [9.232, 0.253, 5.861], [7.26, 5.397, 10.368], [3.251, 7.357, 15.743], [0.744, 7.982, 7.422], [3.233, 3.182, 7.631], [9.786, 8.64, 7.333], [1.112, 7.598, 8.969], [7.53, 5.58, 7.655], [8.826, 3.444, 6.44], [0.48, 1.343, 7.479], [0.002, 1.269, 5.919], [3.533, 9.895, 5.069], [2.117, 5.633, 10.359], [3.462, 3.5, 6.032], [7.404, 2.807, 5.968], [4.726, 8.61, 7.033], [8.807, 0.345, 8.48], [3.287, 2.171, 5.125], [7.331, 3.954, 13.13], [3.953, 1.818, 8.18], [0.333, 2.385, 12.5], [2.821, 0.724, 5.672], [2.036, 4.263, 12.649], [9.991, 2.781, 5.512], [6.165, 6.223, 13.593], [9.069, 2.975, 7.982], [5.209, 7.607, 10.31], [6.768, 6.92, 7.232], [9.789, 1.638, 8.539], [0.836, 6.633, 6.492], [1.799, 2.703, 13.113], [7.237, 9.408, 6.987], [8.725, 6.183, 14.205], [10.24, 1.841, 10.048], [8.305, 1.802, 11.883], [3.229, 7.18, 5.419], [1.272, 0.677, 5.158], [7.958, 6.045, 11.669], [5.668, 2.121, 11.864], [6.093, 8.537, 9.275], [2.47, 1.889, 20.154], [10.405, 5.426, 20.284], [10.401, 1.795, 20.302], [11.491, 5.347, 23.917], [3.434, 5.353, 23.956], [9.002, 3.605, 22.148], [3.872, 1.857, 18.705], [2.286, 0.097, 23.537], [2.656, 7.144, 18.333], [11.528, 3.597, 21.959], [3.435, 8.846, 23.956], [7.913, 0.147, 18.152], [6.235, 5.359, 23.898], [1.275, 0.099, 19.88], [4.866, 8.852, 22.422], [1.362, 3.592, 19.923], [3.868, 5.448, 18.478], [5.135, 8.884, 20.242], [6.237, 1.858, 23.9], [2.405, 8.881, 20.086], [11.528, 7.099, 21.96], [6.277, 7.104, 21.939], [9.784, 1.955, 16.592], [5.11, 3.598, 18.264], [10.119, 5.355, 22.444], [7.645, 8.834, 19.898], [10.118, 1.855, 22.444], [2.286, 7.1, 23.538], [9.004, 7.107, 22.148], [7.527, 0.107, 23.531], [6.236, 8.856, 23.896], [3.825, 8.897, 18.608], [2.287, 3.598, 23.538], [3.748, 0.099, 22.138], [6.276, 3.602, 21.943], [5.158, 0.188, 18.267], [7.931, 6.955, 18.151], [9.213, 8.825, 16.385], [7.528, 3.606, 23.531], [7.66, 5.323, 20.091], [10.443, 0.035, 18.397], [8.676, 5.356, 23.961], [5.124, 1.877, 20.279], [3.75, 3.602, 22.141], [11.491, 8.855, 23.916], [9.145, 8.885, 18.47], [7.937, 3.601, 18.25], [3.437, 1.848, 23.956], [7.63, 1.841, 20.035], [7.528, 7.106, 23.528], [10.464, 7.14, 18.216], [5.189, 7.107, 18.324], [6.558, 7.065, 19.805], [9.152, 5.312, 18.624], [2.443, 5.296, 19.941], [4.867, 1.851, 22.424], [8.678, 1.858, 23.966], [9.0, 0.108, 22.15], [6.532, 3.601, 19.804], [8.675, 8.858, 23.962], [4.866, 5.354, 22.424], [6.543, 0.098, 19.765], [3.747, 7.102, 22.137], [10.118, 8.857, 22.442], [10.378, 8.797, 20.266], [2.552, 3.448, 18.012], [5.112, 5.352, 20.207], [6.275, 0.105, 21.943], [11.495, 1.848, 23.912], [11.526, 0.095, 21.957], [1.254, 7.131, 19.827], [9.162, 1.81, 18.579], [6.554, 4.468, 16.118], [6.44, 8.131, 16.143], [8.736, 8.599, 10.732], [9.804, 5.055, 16.59], [4.097, 7.746, 14.235], [1.707, 7.418, 15.234], [7.942, 0.573, 15.446], [1.28, 10.394, 16.049], [11.238, 3.442, 16.492], [2.668, 0.194, 18.301], [10.462, 3.569, 18.543], [10.144, 7.006, 15.873], [10.172, 10.375, 11.904], [1.956, 9.138, 12.798]]}, "run_times": ["melt and quench of 2 cells with the learned potential PET-MAD, 64 runs (158 atoms): 3,027 to 5,849 s each on 4 vCPUs (AMD EPYC).", "r²SCAN relaxation, 123 runs (158 atoms): 144 to 1,060 s each on 16 vCPUs (AMD EPYC, Intel Xeon).", "HSE06 single point, 4 runs (158 atoms): 428 to 952 s each on 16 vCPUs (AMD EPYC, Intel Xeon)."]}